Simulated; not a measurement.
{"formula": "Nb7V", "space_group": "I4/mmm", "property": "Bader charges", "method": {"name": "r²SCAN, with Bader's analysis of the density", "program": "our DFT code", "known_error": "In our tests on over 100 crystals, our DFT code's and VASP's mean charges of an element differed by 0.01 e in the median, and by about 0.3 e at most, in perchlorates, where our DFT code's match a calculation with all the electrons."}, "notes": ["Sites are numbered by element in the order of the structure's list, and are given only where an element's atoms differ by 0.05 e or more.", "A Bader charge is not an oxidation state: in a salt it's usually smaller, and in an alloy it also counts how the atoms share the space.", "Our own script averages the atoms' charges, and gives any maximum of the density on a bond between two like atoms of a non-metal or metalloid to those atoms.", "Electrons between the atoms, as in an electride, count as an atom's unless the density has a maximum there.", "The remaining notes are on the crystal's structure and ground state.", "r²SCAN can give a metal moments that are too large, or that the real one lacks, and can choose the wrong order."], "caution": "The crystal's structure or ground state is in some doubt; see the notes after the results.", "structure": {"cell": {"a": 4.638, "c": 13.101}, "sites": [["Nb", "2a", 0, 0, 0], ["Nb", "4e", 0, 0, 0.2502], ["Nb", "8g", 0, 0.5, 0.1233], ["V", "2b", 0, 0, 0.5]], "relaxed_in": "r²SCAN", "starting_structure": "a calculated one from the Alexandria database"}, "values": {"mean_charges_e": {"Nb": -0.03, "V": 0.23}, "charges_of_unlike_sites_e": {"Nb1": -0.1, "Nb2": -0.03, "Nb3": -0.02}, "mean_basin_volumes_Å3": {"Nb": 18.1, "V": 14.1}}, "ground_state": {"method": "r²SCAN", "program": "our DFT code", "energy_above_hull_meV_per_atom": 31, "magnetic_order": "antiferromagnetic"}, "notes_on_the_results": {"notes": ["The remaining notes are on the crystal's structure and ground state.", "In its magnetic order, a distortion strains the crystal by up to 0.3%, which is averaged out in the structure that is given."]}, "run_times": {"this_property": ["Our DFT code, r²SCAN single point with Bader charges (16 atoms, 392 k-points, spin-polarised): 92 s on 16 vCPUs (AMD EPYC)."]}}